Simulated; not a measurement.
{"formula": "TiC", "space_group": "Fm-3m", "property": "relaxed structure and ground state", "method": {"name": "r²SCAN0", "program": "dft", "in_general": "The crystal is relaxed with density functional theory in a plane-wave PAW code, using r²SCAN0, a hybrid of r²SCAN with a quarter of exact exchange, with spin. DFT starts from a learned potential's guess (PET-MAD or PET-OMat) where that lies near the starting structure, and from the starting structure too where the guess goes far. A few collinear magnetic orders are tried wherever a moment survives, and the relaxation keeps the starting symmetry unless such an order lowers it. All this is at 0 K, for perfectly ordered crystals, without zero-point energy, spin–orbit coupling, a Hubbard U or long-range dispersion forces. Here r²SCAN relaxes each crystal first and searches its magnetic orders. r²SCAN0 then relaxes it again on a coarser k-mesh, and its energy is corrected to the usual mesh by the change that r²SCAN shows between the two. In HSE06, where we tested it, that leaves an error of about 2 meV per atom in an insulator, and up to 20 in a metal. Where both functionals give a crystal no moments and a gap of over 0.15 eV, and r²SCAN shows that the coarser mesh displaces its structure, that is corrected in the same way."}, "notes": ["r²SCAN0 began from r²SCAN's result, and ran on a coarser k-mesh. Its energy is corrected to the usual mesh by the change that r²SCAN shows between the two, which in a metal leaves it uncertain by 5 to 20 meV per atom."], "values": {"volume_Å3_per_atom": 9.97, "density_g_per_cm3": 4.99, "formation_energy_eV_per_atom": -1.036, "band_gap_eV": 0.0, "magnetic_order": "none"}, "structure": {"cell": {"a": 4.305}, "sites": [["Ti", "4a", 0, 0, 0], ["C", "4b", 0.5, 0.5, 0.5]], "relaxed_in": "r²SCAN0", "starting_structure": "a measured one from the Crystallography Open Database", "before_relaxation": {"space_group": "Fm-3m", "cell": {"a": 4.328}, "sites": [["Ti", "4a", 0, 0, 0], ["C", "4b", 0.5, 0.5, 0.5]]}}, "measured": ["Measured at an unlisted temperature: a = 4.328 Å (Acta Chemica Scandinavica A 32, 89, 1978; COD 9012564). The relaxed volume is 1.6% smaller."], "notes_on_the_results": {"notes": ["Relaxed TiC: space group Fm-3m, 2 atoms in the primitive cell, 9.97 Å³ per atom, 4.99 g/cm³", "Neighbours: Ti has 6 C at 2.15 Å and 12 Ti at 3.04 Å [TiC₆ octahedron]. C has 6 Ti at 2.15 Å.", "Formation energy: −1.036 eV per atom, from ω-Ti (space group P6/mmm, ferrimagnetic in the lowest state that our search found in r²SCAN0, unlike the real metal; r²SCAN0 puts this form 99 meV per atom lower than hcp Ti) and graphite (space group P6_3/mmc).", "Magnetism: no moments. No lower state with moments came from a search in r²SCAN, or from a start with high spins in r²SCAN0.", "r²SCAN had relaxed the crystal to 10.13 Å³ per atom.", "Band gap (r²SCAN0): none, so it is a metal."]}, "run_times": {"this_calculation": ["r²SCAN single point, 6 runs (2 atoms): from 4 s (432 k-points, spin-polarised) to 6 s (22×22×22 k-mesh) on 4 vCPUs, summing to 29 s.", "r²SCAN relaxation, 2 runs (2 atoms): 6 s (16×16×16 k-mesh, 5 steps) and 10 s (22×22×22 k-mesh, 4 steps) on 4 vCPUs (Intel Xeon).", "r²SCAN0 single point, 3 runs (2 atoms, 13×13×13 k-mesh): from 25 s to 1.8 min (spin-polarised) on 16 vCPUs, summing to 3.8 min.", "r²SCAN0 relaxation (2 atoms, 13×13×13 k-mesh, 4 steps): 81 s on 16 vCPUs (AMD EPYC).", "Together these used 85 vCPU-minutes."]}}